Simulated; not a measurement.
{"step": "RhCl(PF3)2* → RhCl(PF3)* + PF3*", "covered_by": "Cl*, 10 in the cell, or 6.4 a nm²", "face": "Rh(111)", "about": "Part of a network of reactions for the thermal atomic layer deposition of Rh on itself. The slab was cut from the crystal at rev-vdW-DF2's lattice (a = 3.811 Å), and is 6.6 Å thick, with its lowest 50% of atoms held. In rev-vdW-DF2's tests of this slab with Cl, CO and an adatom, a finer k-mesh than the energies' moved an energy of adsorption by up to 0.01 eV (0.6%), a wider cell (where the site was the same) by 0.04 eV (2.1%), and more held layers by 0.06 eV (3.0%), where the percentages are of those energies' mean size. The clean slab has no moment in rev-vdW-DF2, but r²SCAN+rVV10 has a magnetic state that is 3 meV an atom lower, which isn't used.", "method": "Plane-wave PAW DFT in our DFT code. rev-vdW-DF2 made the structures and vibrations, from starts that learned potentials proposed, and r²SCAN+rVV10, optB88-vdW and RPBE are single points on those structures. optB88-vdW is close kin to rev-vdW-DF2, so their agreement shows little. RPBE has no dispersion, so it binds large fragments too weakly, to the slab and to each other. A star marks what is adsorbed. Energies are electronic, with no zero-point energy unless they say so. PET-MAD ran with D3 dispersion. The slab is Rh100, with its lowest 50 atoms held, in a cell of 1.57 nm² by 25 Å, with a dipole correction. Its k-mesh is 2×2 shifted for structures and 3×3 for energies, which are extrapolated from a Gaussian smearing of 0.2 eV. Each energy had a search for lower electronic states. rev-vdW-DF2's also tested for a magnet, and the other methods have spin only where it found one. In a bond or a structure the slab's atoms are marked (s) and the layer's (l), and z is from the slab's highest atom under the layer alone. Atoms count as bonded within 1.22 times the sum of their covalent radii plus 0.1 Å, and hollows of different stacking aren't told apart. Wavenumbers are with the slab held still, so by the reduced mass the stretch of a bond to one of its atoms is too low, by up to about half where that atom is much the lighter. The layer is held still too, so the stretch of a heavy atom's bond to one of its light atoms can be several times too low. The layer's copies are spectators, and whatever the equation names is added to them. Every structure has that same count, which stay whole on the slab but are arranged anew, and its energy is taken against the layer alone, as its own search arranged it, which needn't be the lowest way. What is added can squeeze the spectators into the rest of a small cell, which can cost more than on a wide face at this coverage. Only a metal atom that is added, bare or in a complex, may bond to spectators, and not if one of its ligands is their like. Any other bond to one counts as another species, and so as another step. Whether such a layer would form, or last at a process's temperature, isn't tested here. Each reactant and product is at its lowest found, in a cell of its own with the whole layer. But RhCl(PF3)2* was sought by landing the free molecule, so a lower form may lie behind a barrier. A path may pass through such a form, and the values still count from the given one.", "the_layer_alone_in_rev-vdW-DF2": {"copies_by_their_bonds": {"Cl to 2 Rh": 5, "Cl to 3 Rh": 5}}, "search": "The learned potential PET-MAD began 18 scans and 40 guesses with the bonds half made, tried tops in 96 further arrangements of the spectators, and refined the lowest. DFT tried 3 of its lowest paths, and a lower one may exist. Moves between sites, of the spectators too, are taken to be faster than the step.", "known_errors": ["Against 15 barriers of small molecules on Ru, Rh, Ir and NiAl, derived from measurements (three are those of functionals that match molecular beams, one of them RPBE), the mean absolute error was 0.41 eV (46% of the mean size) in rev-vdW-DF2, 0.50 (55%) in r²SCAN+rVV10, 0.35 (39%) in optB88-vdW and 0.16 (18%) in RPBE. On average rev-vdW-DF2 put the 7 from the gas 0.56 eV (77%) too low, the 5 splittings on the surface 0.29 eV (31%) too low and the 3 recombinations 0.28 eV (22%) too high. In rev-vdW-DF2, 29 differences between them of over 0.2 eV (0.87 on average) were 58% off, and 86% had the right sign. So rev-vdW-DF2 missed our pass mark (0.2 eV and 25%, with differences under 50% off and 85% right in sign). RPBE met it. Trends between faces are barely tested. No measured case had a halogen, a precursor or a large ligand, or was on Mo or a silicide.", "In all 26 whole reactions that were checked against tabulated enthalpies (of metal halides, carbonyls and RuO₄), all four methods put the way from the gaseous precursor to the film too far uphill, by a mean 1.6 to 1.9 eV a molecule (47% to 57% of the mean size). Their spread doesn't show this error, and how it's shared among the steps is unknown.", "That check is of clean faces. Among spectators only two values were checked, water's binding among O on Ru and CO's barrier to burning among O on Rh (with 0.44 of a layer, against the measured 0.5), and the mean absolute error was 0.18 eV (20% of the mean size) in rev-vdW-DF2, 0.33 (37%) in r²SCAN+rVV10, 0.18 (21%) in optB88-vdW and 0.27 (30%) in RPBE. These are too few for a pass.", "A lower arrangement may exist. A fragment that is no step's reactant has seldom had such a start.", "Of 161 random states and tops on covered faces, a search twice as long from another seed found one lower by over 0.1 eV for 29 (18%), by 1.12 eV at most, and only a higher one for 25. It found one for 1 of the 2 that had none.", "In 14 random cases with no spin in the narrower cells, VASP's r²SCAN+rVV10 gave the saddles' heights over their two ends within 0.008 eV of this program's on average (1.0% of their mean size), and 0.04 eV at worst."], "outcome": "The top is a saddle that was converged on DFT's forces, with a negative curvature along its mode. DFT relaxations from its two sides gave the structures before and after it. Those could stop at 0.05 eV/Å, so either may be a shelf and no true minimum. The saddle's mode hardly changes the reacting Rh–P distance, so it's mainly another motion, such as a turn, a slide or an approach to the slab.", "top_above_the_reactants_eV": {"covered": {"rev-vdW-DF2": 1.29, "r²SCAN+rVV10": 1.45, "optB88-vdW": 1.22, "RPBE": 1.3, "range": "0.23 eV, 17% of their mean size (0.23 eV without RPBE)"}, "clean": {"rev-vdW-DF2": 0.13, "r²SCAN+rVV10": 0.19, "optB88-vdW": 0.13, "RPBE": 0.08}}, "top_above_the_free_molecule_eV": {"covered": {"rev-vdW-DF2": -0.62, "r²SCAN+rVV10": -0.7, "optB88-vdW": -0.92, "RPBE": 1.45, "range": "2.37 eV, 257% of their mean size (0.30 eV without RPBE)", "signs": "differ, but only by RPBE's"}, "clean": {"rev-vdW-DF2": -3.2, "r²SCAN+rVV10": -3.67, "optB88-vdW": -3.27, "RPBE": -1.4}}, "rise_of_the_top_from_the_clean_face_eV": {"rev-vdW-DF2": 2.57, "r²SCAN+rVV10": 2.98, "optB88-vdW": 2.35, "RPBE": 2.85, "range": "0.63 eV, 23% of their mean size (0.63 eV without RPBE)", "signs": "agree"}, "rates": {"about": "By transition-state theory, at kT/h over the highest in free energy of the top and the two sides, with no tunnelling, diffusion or count of equivalent paths. Where two fragments meet, a constant is per site, and is to be multiplied by both coverages. The adsorbate's atoms vibrate harmonically on a rigid slab, with imaginary modes and those under 50 cm⁻¹ raised to that, which understates the entropy of what is loosely bound. They leave out the layer's own vibrations and the entropy of its arrangements. The products apart have no energy here, so no rise to them is counted.", "°C": [200, 300, 400], "forward": {"rev-vdW-DF2_zero_point_change_to_the_top_eV": -0.04, "rev-vdW-DF2_prefactor_over_the_top_at_300_°C_per_s": "1.3e+13", "log10_rate_constant_per_s": {"rev-vdW-DF2": [-0.2, 2.1, 3.8], "r²SCAN+rVV10": [-1.9, 0.7, 2.6], "optB88-vdW": [0.5, 2.7, 4.3], "RPBE": [-0.4, 2.0, 3.7], "range": [2.4, 2.0, 1.7], "range_without_RPBE": [2.4, 2.0, 1.7]}}, "from_the_gas": {"about": "Of an ideal gas that is trapped at every collision, and then either leaves or takes this step, on 15 sites a nm². It assumes a free way to where the path begins, which may be a ready hole in the layer, so the real chance may be orders of magnitude lower.", "collisions_per_site_and_s_at_10_Pa": [4600.0, 4100.0, 3800.0], "log10_chance_per_collision_if_the_way_in_is_free": {"rev-vdW-DF2": [-0.1, -0.3, -0.8], "r²SCAN+rVV10": [0.0, -0.1, -0.4], "optB88-vdW": [0.0, 0.0, 0.0], "RPBE": [-21.2, -18.3, -16.3], "range": [21.2, 18.3, 16.3], "range_without_RPBE": [0.1, 0.3, 0.8]}}}, "in_rev-vdW-DF2": {"apart": {"RhCl(PF3)2*": "Rh to 3 Rh; Cl to 1 Rh"}, "along_the_path": {"before": {"eV_against_the_top_on_the_structures_mesh": -1.28, "parting_Rh1–P8_Å": 2.2, "bonded": "Rh to 3 Rh; Cl to 1 Rh"}, "top": {"eV_against_the_top_on_the_structures_mesh": 0.0, "parting_Rh1–P8_Å": 3.7, "bonded": "Rh to 3 Rh; Cl to 1 Rh"}, "after": {"eV_against_the_top_on_the_structures_mesh": -0.68, "parting_Rh1–P8_Å": 3.97, "bonded": "Rh to 3 Rh; Cl to 1 Rh; P to 1 Rh"}}, "at_the_top": {"bonds_to_the_slab_Å": {"Rh1–Rh(s)": [2.51, 2.58, 2.82], "Cl2–Rh(s)": [2.35]}, "own_bonds_Å": {"Rh1–Cl2": 2.35, "Rh1–P4": 2.19, "F3–P4": 1.57, "P4–F5": 1.58, "P4–F6": 1.57, "F7–P8": 1.62, "P8–F9": 1.59, "P8–F10": 1.59}, "bader_charge_e": -0.06, "bader_charges_e": {"Rh1": 0.2, "Cl2": -0.33, "F3": -0.79, "P4": 2.46, "F5": -0.78, "F6": -0.79, "F7": -0.8, "P8": 2.34, "F9": -0.79, "F10": -0.79}, "work_function_eV": {"the_layer_alone": 5.53, "with_it": 5.94}, "wavenumbers_cm-1": "14 40 45 53 57 58 75 81 90 105 108 123 131 188 196 228 248 266 327 335 344 353 450 485 704 788 805 817 835 840", "to_the_nearest_spectators_Å": ["P8–Cl(l) 2.98", "F10–Cl(l) 3.00", "P8–Cl(l) 3.17"], "structure_Å": "Rh1 0.00 0.00 2.07; Cl2 -1.95 1.28 2.37; F3 -1.79 -2.13 3.70; P4 -0.45 -1.31 3.76; F5 -0.70 -0.57 5.13; F6 0.50 -2.44 4.29; F7 0.78 2.12 3.65; P8 2.13 2.84 3.12; F9 2.09 4.06 4.12; F10 3.12 1.91 3.96; Rh(s) -0.83 -1.06 -0.05; Rh(s) 1.82 -1.01 0.17; Rh(s) 0.57 1.32 -0.07; Rh(s) -2.13 1.33 0.03; Cl(l) 4.72 4.03 2.28; Cl(l) 4.68 0.53 1.80; Cl(l) -0.08 4.80 1.96"}}, "notes": ["In RPBE the reactant lies above the free molecule at this structure, so barriers and rates from that state mean little there."], "doubts": ["The barrier to getting through the layer from the gas has no estimate here, and may be what limits this step.", "Some of these results are doubtful; see the notes after them."], "notes_on_the_results": {"doubts": ["On PET-MAD 12 of 64 starts of RhCl(PF3)2* on the clean face broke up, so it may split as it lands. Its state is only the lowest that stayed whole.", "On a rigid slab the saddle has no imaginary mode, so its lowest one is left out of the rates."]}, "run_times": ["a search for a fragment's layers with the learned potential PET-MAD (125 atoms): 3,957 s on 16 vCPUs (AMD EPYC).", "anneals by molecular dynamics, and relaxations with a learned potential, and not DFT (110 atoms): 40 s on one shared H100.", "relaxations with a learned potential, and not DFT (110 atoms): 1 s on one shared H100.", "rev-vdW-DF2 relaxation of a slab in our DFT code, 4 runs (110 atoms): 103 to 209 s each on 16 vCPUs (AMD EPYC, Intel Xeon).", "rev-vdW-DF2 single point on a slab in our DFT code, with a search for lower electronic states, 4 runs (110 to 120 atoms): 184 to 1,811 s each on 16 vCPUs (AMD EPYC, Intel Xeon).", "a search for a fragment's poses with the learned potential PET-MAD (110 atoms): 782 s on 16 vCPUs (AMD EPYC).", "a search for a step's saddles with the learned potential PET-MAD, 2 runs (110 to 120 atoms): 2,114 to 3,822 s each on 16 vCPUs (AMD EPYC).", "a search for a fragment's poses among spectators with the learned potential PET-MAD (120 atoms): 747 s on 16 vCPUs (AMD EPYC).", "rev-vdW-DF2 search for a saddle and its ends in our DFT code, with the learned potential PET-MAD choosing the steps (120 atoms): 2,371 s on 16 vCPUs (AMD EPYC).", "r²SCAN+rVV10 single point on a slab in our DFT code, with a search for lower electronic states, 2 runs (110 to 120 atoms): 377 to 1,228 s each on 16 vCPUs (AMD EPYC, Intel Xeon).", "optB88-vdW single point on a slab in our DFT code, with a search for lower electronic states, 2 runs (110 to 120 atoms): 116 to 314 s each on 16 vCPUs (AMD EPYC, Intel Xeon).", "RPBE single point on a slab in our DFT code, with a search for lower electronic states, 2 runs (110 to 120 atoms): 111 to 172 s each on 16 vCPUs (Intel Xeon).", "rev-vdW-DF2 force constants of an adsorbate by finite differences in our DFT code, 2 runs (120 atoms): 975 to 1,235 s each on 16 vCPUs (AMD EPYC)."]}